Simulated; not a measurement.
{"formula": "Rb2NiO2", "space_group": "I4/mmm", "property": "Bader charges", "method": {"name": "r²SCAN+U (U = 2.4 eV on Ni), with Bader's analysis of the density", "program": "our DFT code", "known_error": "In our tests on over 100 crystals, our DFT code's and VASP's mean charges of an element differed by 0.01 e in the median, and by about 0.3 e at most, in perchlorates, where our DFT code's match a calculation with all the electrons."}, "notes": ["A Bader charge is not an oxidation state: in a salt it's usually smaller, and in an alloy it also counts how the atoms share the space.", "Our own script averages the atoms' charges, and gives any maximum of the density on a bond between two like atoms of a non-metal or metalloid to those atoms.", "The remaining notes are on the crystal's structure and ground state.", "In our tests on oxides, the gap in r²SCAN with a U missed measured ones by 0.5 eV on average, and was about as often too wide as too narrow.", "r²SCAN+U can choose the wrong magnetic order, or give one to a crystal that really has none."], "caution": "The crystal's structure or ground state is in some doubt; see the notes after the results.", "structure": {"cell": {"a": 4.142, "c": 13.169}, "sites": [["Rb", "4e", 0, 0, 0.3458], ["Ni", "2a", 0, 0, 0], ["O", "4e", 0, 0, 0.1287]], "relaxed_in": "r²SCAN+U (U = 2.4 eV on Ni)", "starting_structure": "a measured one from the Crystallography Open Database"}, "values": {"mean_charges_e": {"Rb": 0.83, "Ni": 0.74, "O": -1.2}, "mean_basin_volumes_Å3": {"Rb": 27.0, "Ni": 21.9, "O": 18.5}}, "ground_state": {"method": "r²SCAN+U", "program": "our DFT code", "energy_above_hull_meV_per_atom": 0, "magnetic_order": "antiferromagnetic"}, "notes_on_the_results": {"notes": ["The remaining notes are on the crystal's structure and ground state.", "Learned potentials relaxed some other structures of this formula and put them higher, and DFT didn't calculate them, so one may still be lower.", "The lowest calculated mixture of competing phases rests on the fitted energy of Ni, with which that metal's compounds are usually off by 0.1 eV for each of its atoms, and seldom by over 0.3. Alloys and other metal-rich compounds of Ni are left out in r²SCAN+U, and one of them might lower the mixture."]}, "run_times": {"this_property": ["Our DFT code, r²SCAN+U single point with Bader charges (10 atoms, 200 k-points, spin-polarised): 42 s on 4 vCPUs (AMD EPYC)."]}}